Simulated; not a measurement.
{"formula": "SrFeCmO4", "space_group": "I4mm", "property": "refractive index and optical absorption", "method": {"name": "r²SCAN+U by independent particles, moved to HSE06's gap, without excitons, local fields, phonons or spin–orbit coupling", "program": "dft", "known_error": "We have no test on magnets, and in our tests on 54 other crystals with direct gaps over 1.2 eV, it missed the refractive index measured below the gap by 3% on average."}, "notes": ["In a magnet one shift for all transitions is crude, and those within an ion's own shell, which colour many such crystals, are missing. If p, d or f levels of Cm form a band edge, spin–orbit coupling mixes them, which can brighten a weak or forbidden transition, though not one that parity forbids, and can shrink the spread between polarisations. r²SCAN+U misplaces the f levels of Cm, so the transitions from or to them are unreliable.", "Spin–orbit coupling, which is left out, narrows the band gap by an estimated 0.05 eV, and may move the onsets by as much.", "The onsets share the error of HSE06's gap. We have no test on such magnets, and in our tests on four magnetic dioxides of actinides HSE06 missed the measured gap by 0.3 eV on average.", "The remaining notes are on the crystal's structure and ground state.", "Nearly all the compounds of Cm from which the hull is built are copies of like elements' compounds, so a missing competing phase is likelier than usual.", "In our tests on oxides, the gap in r²SCAN with a U missed measured ones by 0.5 eV on average, and was about as often too wide as too narrow.", "r²SCAN+U can choose the wrong magnetic order, or give one to a crystal that really has none."], "caution": "Some of these results are doubtful; see the notes after them.", "structure": {"cell": {"a": 3.854, "c": 12.427}, "sites": [["Sr", "2a", 0, 0, 0], ["Fe", "2a", 0, 0, 0.3611], ["Cm", "2a", 0, 0, 0.7163], ["O", "2a", 0, 0, 0.1896], ["O", "2a", 0, 0, 0.5297], ["O", "4b", 0, 0.5, 0.3474]], "relaxed_in": "r²SCAN+U (U = 2.5 eV on Fe)", "starting_structure": "a guess, made by putting other elements into another crystal's structure, with its cell estimated from like compounds, by learned potentials and a fit to DFT's volumes"}, "values": {"refractive_index_at_long_wavelengths": 2.16, "electronic_permittivity": 4.65, "refractive_index_at_589_nm": 2.23, "birefringence_at_long_wavelengths": 0.007, "birefringence_at_589_nm": 0.004, "abbe_number": 22, "onset_of_direct_absorption_at_1_per_μm_eV": 3.79, "onset_above_band_gap_eV": 0.15, "onset_of_direct_absorption_at_10_per_μm_eV": 4.19, "direct_absorption_at_589_nm_per_μm": 0, "efficiency_of_an_ideal_solar_cell_0.5_μm_thick_by_direct_absorption_percent": 0.4}, "ground_state": {"method": "r²SCAN+U", "program": "dft", "energy_above_hull_meV_per_atom": 28, "magnetic_order": "antiferromagnetic"}, "notes_on_the_results": {"notes": ["Every transition is moved up by 1.01 eV, which makes the least direct gap 3.69 eV, as in HSE06. The band gap in HSE06 is 3.64 eV, and without phonons nothing is absorbed between the two.", "The transition across r²SCAN+U's least direct gap is weak: its Kane energy 2|p|²/m is 0.01 eV, as a mean over polarisations. That is summed over the 2 transitions within about 0.03 eV of the lowest. The first transition at that point whose mean Kane energy is 1 eV or more lies 1.57 eV higher.", "Some polarisation reaches 1 per μm at 3.76 eV, and at 3.86 eV all of them do, a spread of 0.10 eV. By axis, it is first reached at 3.77 eV across c and 3.86 eV along c.", "Up to 11 eV, the mean ε₂, smoothed by 0.1 eV, has peaks of 5.7 at 5.6 eV, 4.1 at 7.6 eV and 4.6 at 9.3 eV.", "The order of its spins splits polarisations that the given structure makes alike, so the spread of the onsets is unsure, and the birefringence may owe something to that order."]}, "run_times": {"this_property": ["HSE06 single point with band energies (14 atoms, 36 k-points, bands at 5 k-points, spin-polarised): 2.0 min on 16 vCPUs (Intel Xeon).", "r²SCAN+U single point with independent-particle optics, 2 runs (14 atoms, 200 k-points, spin-polarised): 64 s (1 k-point for the optics, 67 empty bands) and 7.5 min (85 empty bands, k·p interpolation between the k-points) on 16 vCPUs (Intel Xeon).", "Together these used 2.8 vCPU-hours."]}}